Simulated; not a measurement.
{"formula": "CsNpSe2", "space_group": "P6_3/mmc", "property": "magnetic ground state among collinear orders", "method": {"name": "r²SCAN+rVV10", "program": "dft", "known_error": "On compounds of Ce, Yb and the actinides in our tests, it told rightly whether a magnet has a net moment or is an antiferromagnet in 29 of 41, and gave moments to 30 of 43 that have no magnetic order."}, "notes": ["The moments are spins alone, and a site's is that within a sphere whose radius is about 0.4 of its atom's shortest bond.", "The values with spin–orbit coupling rest on a further run, with no atom moved and the spins started along c. All the others leave it out. A small change in an actinide's spin doesn't show that the coupling matters little.", "A partly filled 5f shell has several states in r²SCAN, and a calculation can end in one that is up to 0.1 eV per atom above the lowest, with another gap and another ranking of the magnetic orders.", "The moments on neptunium are the spins alone, without the orbital moment, which opposes the spin and is usually as large or larger. The real moments on neptunium, and their order, may be quite different, or they may vanish.", "r²SCAN puts the filled 5f levels of neptunium too high and the empty ones too low, so the real gap may be much wider than r²SCAN's.", "The ground state's two gaps alone don't show whether spin–orbit coupling has inverted the bands.", "With spin–orbit coupling a gap in r²SCAN+rVV10 is usually too narrow, unless the bands are inverted, so it needn't be nearer the real one than the gap without."], "caution": "Some of these results are doubtful; see the notes after them.", "structure": {"cell": {"a": 4.336, "c": 16.654}, "sites": [["Cs", "2c", "1/3", "2/3", 0.25], ["Np", "2a", 0, 0, 0], ["Se", "4f", "1/3", "2/3", 0.5956]], "relaxed_in": "r²SCAN+rVV10", "starting_structure": "a calculated one from the Alexandria database"}, "values": {"magnetic_order": "ferromagnetic", "kind_of_order_is_decided_in_this_method": false, "net_moment_μB_per_formula_unit": 4.0, "magnetisation_T": 0.34, "site_moments_μB": {"Np": 3.76, "Se": -0.04}, "with_spin_orbit": {"sizes_of_spin_moments_μB": {"Np": 3.62}, "net_spin_moment_μB_per_formula_unit": 3.88}, "without_it_on_the_same_k_points": {"sizes_of_spin_moments_μB": {"Np": 3.76}, "net_spin_moment_μB_per_formula_unit": 4.0}, "list_of_orders_from_another_structure_or_filling": [{"order": "spins opposed in none of the Np–Np pairs at 4.34 Å and all at 8.33 Å", "energy_meV_per_magnetic_atom": -0.7}, {"order": "spins opposed in none of the Np–Np pairs at 4.34 Å and half at 8.33 Å", "energy_meV_per_magnetic_atom": -0.2}, {"order": "parallel spins", "energy_meV_per_magnetic_atom": 0}, {"order": "spins opposed in 2/3 of the Np–Np pairs at 4.34 Å and none at 8.33 Å", "energy_meV_per_magnetic_atom": 6.4}]}, "ground_state": {"method": "r²SCAN+rVV10", "program": "dft", "energy_above_hull_meV_per_atom": 0}, "notes_on_the_results": {"notes": ["By their coarse meshes of k-points, the list's energies can be several meV off.", "The runs in the list of orders had another structure, spin state or filling of the orbitals than the ground state, so their energies don't measure the coupling of its spins.", "The magnetic order is undecided, since the lowest states are too close to rank with confidence. One of them has opposed spins and no net moment, and the values are for another.", "This is the lowest state found from 18 collinear starts. The list's distances and energies, per Np, are from rougher runs with fewer k-points, on one structure close to the final one. With the two compared states relaxed and with the full k-points, the best other state lies 0.1 meV per Np higher. The gap depends on the order: in r²SCAN+rVV10 and on the same k-points, another state, with opposed spins and no net moment, has a gap that is 0.16 eV wider. The list leaves out further states, from +6.4 up.", "Parallel spins gain 413 meV per Np on leaving the crystal's symmetry, under which the electrons share a degenerate level's orbitals equally. That comes from filling some of those orbitals rather than others, together with the distortion, and mostly from the filling if the atoms hardly move.", "Spin–orbit coupling, which the search of orders leaves out, splits an f shell's levels by itself, so the real crystal may gain nothing by distorting.", "A distortion to a lower symmetry shifts atoms by up to 0.01 Å, which is averaged out in the structure that is given."]}}